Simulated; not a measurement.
{"formula": "CsLaSn2Br8", "space_group": "P-1", "property": "orbital make-up of the electronic states", "method": {"name": "r²SCAN+rVV10, with Löwdin's projections of the states", "program": "our DFT code", "known_error": "In our tests on 61 crystals, our DFT code and VASP agreed within 0.05 eV on a centre and 1 point on a share nine times in ten, but another choice of orbitals often changes a share by 10 to 60% of itself, and typically moves a centre by 0.1 eV, or by 0.3 for an early metal's d and 0.7 for a metal's p."}, "notes": ["Our DFT code projects the states on free atoms' orbitals, made orthogonal by Löwdin's method, and our own script averages over energy, so counts and shares are approximate.", "A shell's centre is the mean energy of the middle 80% of its filled states, over all its element's atoms, and its marks are the means around their 10% and 90% points. Its count includes its share of the bonds, so a formally empty shell has one too.", "Energies are from the valence-band top, and states are counted down to −12 eV, or −17 for Cs 5p, La 5d, Sn 5s, Sn 5p and Br 4p. A shell may have gaps between its marks, so its centre is a mean and needn't be a level. Weight in a distant band can pull a mark far out, and the centre too.", "The shares of the highest filled and the lowest empty state are means over any states that are degenerate with them. Those within 0.3 eV can differ, since a flatter band nearby can outweigh that state.", "The rest of the states lies in shells that aren't named, such as most elements' outer s, or in no orbital, as between the atoms. Most metals' empty p shells aren't projected on, so their neighbours' counts and shares take in part of that weight.", "The empty d shell of Cs isn't projected on, so the other atoms' shares take in part of that weight.", "The d shell of La is wide enough to take in part of the neighbours' states, so its weight in the filled states can be too high.", "The f shell of La is empty in the free atom, so its count is mixed in from other states, and its weight in the filled states depends much on the projection.", "r²SCAN puts the empty f levels of La too low, so their share of the lowest empty states can be too high.", "These states are calculated without spin–orbit coupling, which would split Br 4p, Cs 5p and Sn 5p.", "The remaining notes are on the crystal's structure and ground state.", "The gap of a halide in r²SCAN+rVV10 is typically 25 to 35% too narrow, by our tests."], "caution": "The crystal's structure or ground state is in some doubt; see the notes after the results.", "values": {"filled_shells": {"Cs 5p": {"electrons_per_atom": 6.0, "centre_eV": -7.1, "lower_mark_eV": -7.1, "upper_mark_eV": -7.0}, "La 5d": {"electrons_per_atom": 1.6, "centre_eV": null, "lower_mark_eV": null, "upper_mark_eV": -1.0}, "La 4f": {"electrons_per_atom": 0.2, "centre_eV": -1.34, "lower_mark_eV": -2.4, "upper_mark_eV": -0.4}, "Sn 5s": {"electrons_per_atom": 1.9, "centre_eV": -4.66, "lower_mark_eV": -7.2, "upper_mark_eV": -0.2}, "Sn 5p": {"electrons_per_atom": 1.5, "centre_eV": null, "lower_mark_eV": null, "upper_mark_eV": -0.8}, "Br 4p": {"electrons_per_atom": 5.4, "centre_eV": -1.75, "lower_mark_eV": -3.3, "upper_mark_eV": -0.7}}, "shares_within_0.3_eV_of_the_valence_band_top_percent": {"Br 4p": 64, "Sn 5s": 24, "Sn 5p": 8, "La 5d": 1, "La 4f": 1, "the rest": 2}, "shares_within_0.3_eV_of_the_conduction_band_bottom_percent": {"Sn 5p": 40, "La 4f": 30, "La 5d": 13, "Br 4p": 6, "Sn 5s": 1, "the rest": 9}, "shares_of_the_highest_filled_state_percent": {"Br 4p": 62, "Sn 5s": 26, "Sn 5p": 9, "La 4f": 2, "the rest": 1}, "shares_of_the_lowest_empty_state_percent": {"Sn 5p": 51, "La 5d": 25, "Br 4p": 9, "Sn 5s": 1, "the rest": 14}}, "structure": {"cell": {"a": 6.657, "b": 6.994, "c": 9.921, "alpha": 80.26, "beta": 82.95, "gamma": 89.51}, "sites": [["Cs", "1a", 0, 0, 0], ["La", "1b", 0, 0, 0.5], ["Sn", "2i", 0.5082, 0.521, 0.2422], ["Br", "2i", 0.2548, 0.3593, 0.4785], ["Br", "2i", 0.272, 0.8771, 0.2793], ["Br", "2i", 0.2616, 0.8405, 0.7076], ["Br", "2i", 0.2344, 0.4368, 0.0847]], "relaxed_in": "r²SCAN+rVV10", "starting_structure": "a calculated one from the Alexandria database"}, "ground_state": {"method": "r²SCAN+rVV10", "program": "our DFT code", "energy_above_hull_meV_per_atom": 99, "magnetic_order": "none"}, "notes_on_the_results": {"notes": ["Part of La 5d lies far down, among the s bands, which pull its lower mark down to −13.6 eV, and can pull its centre too, which comes out at −3.37 eV, so neither is given as a value.", "Part of Sn 5p lies far down, among the s bands, which pull its lower mark down to −13.4 eV, and can pull its centre too, which comes out at −3.59 eV, so neither is given as a value.", "The highest energy at which Cs 5p holds most of the states is −7.01 eV, and the next band begins 0.75 eV above that.", "The remaining notes are on the crystal's structure and ground state.", "The crystal's relaxation moved far from the starting structure."]}, "run_times": {"this_property": ["Our DFT code, r²SCAN+rVV10 single point with density of states (12 atoms, 48 k-points, 432-point k-mesh for the density of states): 78 s on 16 vCPUs (Intel Xeon)."]}}